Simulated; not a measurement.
{"formula": "C7H8AgN3O4", "space_group": "P-1", "property": "electric field gradients and quadrupole couplings", "method": {"name": "r²SCAN+rVV10", "program": "dft", "known_error": "In our tests on 74 crystals, 83 quadrupole couplings of various elements lay typically 10% from the measured ones, and within 25% four times in five, though small ones can be far off."}, "notes": ["The gradients are for atoms at rest. Vzz is the tensor's principal value of largest size. A coupling is the size of eQVzz/h, for the isotope's tabulated quadrupole moment Q (Stone, IAEA, INDC(NDS)-0833, 2021). A site's number counts its element's sites in the structure's order.", "Our tests had no ²H, and no ¹⁴N in a molecule. Where water or a CH₃, NH₃ or NH₄ group turns, a measured coupling is an average, and can be far smaller.", "The remaining notes are on the crystal's structure and ground state.", "r²SCAN+rVV10 puts Cu's and Ag's filled d levels too high, so such a compound's gap is typically 0.6 to 1.1 eV too narrow, and can close."], "caution": "Some of these results are doubtful; see the notes after them.", "values": {"sites": {"Ag": {"Vzz_1e21_V_per_m2": -19.3, "asymmetry": 0.43}, "C1": {"Vzz_1e21_V_per_m2": 2.88, "asymmetry": 0.75}, "C2": {"Vzz_1e21_V_per_m2": 3.01, "asymmetry": 0.85}, "C3": {"Vzz_1e21_V_per_m2": 2.38, "asymmetry": 0.47}, "C4": {"Vzz_1e21_V_per_m2": 2.54, "asymmetry": 0.42}, "C5": {"Vzz_1e21_V_per_m2": 1.2, "asymmetry": 0.67}, "C6": {"Vzz_1e21_V_per_m2": 3.23, "asymmetry": 0.1}, "C7": {"Vzz_1e21_V_per_m2": 3.8, "asymmetry": 0.12}, "O1": {"Vzz_1e21_V_per_m2": 20.8, "asymmetry": 0.63, "isotope": "17O", "quadrupole_coupling_size_MHz": 12.8, "highest_NQR_line_MHz": 3.61}, "O2": {"Vzz_1e21_V_per_m2": 21.9, "asymmetry": 0.68, "isotope": "17O", "quadrupole_coupling_size_MHz": 13.6, "highest_NQR_line_MHz": 3.78}, "O3": {"Vzz_1e21_V_per_m2": 21.0, "asymmetry": 0.91, "isotope": "17O", "quadrupole_coupling_size_MHz": 13.0, "highest_NQR_line_MHz": 3.49}, "O4": {"Vzz_1e21_V_per_m2": 21.1, "asymmetry": 0.85, "isotope": "17O", "quadrupole_coupling_size_MHz": 13.1, "highest_NQR_line_MHz": 3.54}, "N1": {"Vzz_1e21_V_per_m2": -6.56, "asymmetry": 0.21, "Vzz_axis": "at 59° to its shortest bond (to C)", "isotope": "14N", "quadrupole_coupling_size_MHz": 3.24, "highest_NQR_line_MHz": 2.6}, "N2": {"Vzz_1e21_V_per_m2": 8.61, "asymmetry": 0.87, "Vzz_axis": "towards a neighbouring O", "isotope": "14N", "quadrupole_coupling_size_MHz": 4.26, "highest_NQR_line_MHz": 4.12}, "N3": {"Vzz_1e21_V_per_m2": 0.44, "asymmetry": 0.81, "Vzz_axis": "towards a neighbouring O", "isotope": "14N", "quadrupole_coupling_size_MHz": 0.22, "highest_NQR_line_MHz": 0.21}, "H1": {"Vzz_1e21_V_per_m2": 2.74, "asymmetry": 0.08, "isotope": "2H", "quadrupole_coupling_size_MHz": 0.19, "highest_NQR_line_MHz": 0.146}, "H2": {"Vzz_1e21_V_per_m2": 2.72, "asymmetry": 0.04, "isotope": "2H", "quadrupole_coupling_size_MHz": 0.188, "highest_NQR_line_MHz": 0.143}, "H3": {"Vzz_1e21_V_per_m2": 2.82, "asymmetry": 0.07, "isotope": "2H", "quadrupole_coupling_size_MHz": 0.195, "highest_NQR_line_MHz": 0.15}, "H4": {"Vzz_1e21_V_per_m2": 2.79, "asymmetry": 0.23, "isotope": "2H", "quadrupole_coupling_size_MHz": 0.193, "highest_NQR_line_MHz": 0.156}, "H5": {"Vzz_1e21_V_per_m2": 2.75, "asymmetry": 0.04, "isotope": "2H", "quadrupole_coupling_size_MHz": 0.19, "highest_NQR_line_MHz": 0.144}, "H6": {"Vzz_1e21_V_per_m2": 2.78, "asymmetry": 0.05, "isotope": "2H", "quadrupole_coupling_size_MHz": 0.192, "highest_NQR_line_MHz": 0.147}, "H7": {"Vzz_1e21_V_per_m2": 2.83, "asymmetry": 0.05, "isotope": "2H", "quadrupole_coupling_size_MHz": 0.195, "highest_NQR_line_MHz": 0.149}, "H8": {"Vzz_1e21_V_per_m2": 2.72, "asymmetry": 0.04, "isotope": "2H", "quadrupole_coupling_size_MHz": 0.188, "highest_NQR_line_MHz": 0.143}}}, "structure": {"cell": {"a": 7.805, "b": 7.908, "c": 8.685, "alpha": 106.73, "beta": 113.23, "gamma": 101.25}, "sites": [["Ag", "2i", 0.1801, 0.3503, 0.4396], ["C", "2i", 0.04, 0.4144, 0.7111], ["C", "2i", 0.1246, 0.6922, 0.9501], ["C", "2i", 0.1832, 0.3608, 0.8237], ["C", "2i", 0.2272, 0.1948, 0.7443], ["C", "2i", 0.268, 0.0629, 0.8343], ["C", "2i", 0.2594, 0.6436, 0.0743], ["C", "2i", 0.2893, 0.4756, 0.0112], ["O", "2i", 0.2753, 0.0183, 0.5226], ["O", "2i", 0.3536, 0.1066, 0.2734], ["O", "2i", 0.399, 0.6974, 0.7159], ["O", "2i", 0.4301, 0.6543, 0.4715], ["N", "2i", 0.0137, 0.5776, 0.772], ["N", "2i", 0.2343, 0.1755, 0.5944], ["N", "2i", 0.5103, 0.2523, 0.3625], ["H", "2i", 0.0613, 0.6798, 0.4313], ["H", "2i", 0.1488, 0.9246, 0.7467], ["H", "2i", 0.1033, 0.8256, 0.9939], ["H", "2i", 0.3056, 0.0423, 0.4281], ["H", "2i", 0.4055, 1.0395, 0.8474], ["H", "2i", 0.2762, 0.1123, 0.9683], ["H", "2i", 0.3418, 0.7371, 0.2182], ["H", "2i", 0.3975, 0.4365, 0.1053]], "relaxed_in": "r²SCAN+rVV10", "starting_structure": "a measured one from the Crystallography Open Database"}, "ground_state": {"method": "r²SCAN+rVV10", "program": "dft", "energy_above_hull_meV_per_atom": 460, "magnetic_order": "none"}, "notes_on_the_results": {"notes": ["By Löwdin's projections, N1's p orbital along the axis of Vzz holds 1.56 electrons, and the two across it 1.19 each on average; N2's p orbital along the axis of Vzz holds 0.94 electrons, and the two across it 1.38 each on average; N3's p orbital along the axis of Vzz holds 0.98 electrons, and the two across it 1.07 each on average. These counts move charge from anions to cations, so they compare only between sites with like neighbours, and to about 0.03 electron. In our tests such counts followed large changes of a gradient, but not always those of about 10%.", "Where the asymmetry is near 1, Vzz's sign and axis say little.", "The remaining notes are on the crystal's structure and ground state.", "Its volume ends 6% smaller than in the measured structure from which it began. The calculation leaves out thermal and zero-point expansion."]}, "run_times": {"this_property": ["r²SCAN+rVV10 single point with electric field gradients (46 atoms, 100 k-points): 35 s on 16 vCPUs (Intel Xeon).", "r²SCAN+rVV10 single point (46 atoms, 100 k-points): 33 s on 16 vCPUs (AMD EPYC).", "Together these used 18 vCPU-minutes."]}}